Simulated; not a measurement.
{"formula": "Cs3RbAu6S5", "space_group": "P31m", "property": "electric field gradients and quadrupole couplings", "method": {"name": "r²SCAN+rVV10", "program": "dft", "known_error": "These runs use's own PAW data, which differ from the ground state's."}, "notes": ["The gradients are for atoms at rest. Vzz is the tensor's principal value of largest size. A coupling is the size of eQVzz/h, for the isotope's tabulated quadrupole moment Q (Stone, IAEA, INDC(NDS)-0833, 2021). A site's number counts its element's sites in the structure's order.", "Spin–orbit coupling is left out, which can move the gradients at and beside Au. In our tests it moved some heavy elements' by next to nothing, and Bi's in Bi₂Se₃ by over half.", "The remaining notes are on the crystal's structure and ground state.", "The gap in r²SCAN+rVV10 is typically 20 to 30% too narrow, by our tests."], "caution": "Some of these results are doubtful; see the notes after them.", "structure": {"cell": {"a": 10.279, "c": 5.075}, "sites": [["Cs", "3c", 0.4018, 0, 0], ["Rb", "1a", 0, 0, 0.2799], ["Au", "6d", 0.1702, 0.7211, 0.5214], ["S", "2b", "1/3", "2/3", 0.2966], ["S", "3c", 0.7626, 0, 0.75]], "relaxed_in": "r²SCAN+rVV10", "starting_structure": "a calculated one, made by putting other elements into a structure from the Materials Project or the Crystallography Open Database and relaxing it with the learned potential PET-OMat"}, "values": {"sites": {"Cs": {"Vzz_1e21_V_per_m2": 4.58, "asymmetry": 0.84, "isotope": "133Cs", "quadrupole_coupling_size_MHz": 0.38, "highest_NQR_line_MHz": 0.075}, "Rb": {"Vzz_1e21_V_per_m2": -3.89, "asymmetry": 0.0, "isotope": "87Rb", "quadrupole_coupling_size_MHz": 12.5, "highest_NQR_line_MHz": 6.27}, "Au": {"Vzz_1e21_V_per_m2": -54.8, "asymmetry": 0.1, "Vzz_axis": "towards a neighbouring S", "isotope": "197Au", "quadrupole_coupling_size_MHz": 724, "highest_NQR_line_MHz": 363}, "S1": {"Vzz_1e21_V_per_m2": -5.2, "asymmetry": 0.0, "isotope": "33S", "quadrupole_coupling_size_MHz": 8.72, "highest_NQR_line_MHz": 4.36}, "S2": {"Vzz_1e21_V_per_m2": -12.2, "asymmetry": 0.06, "isotope": "33S", "quadrupole_coupling_size_MHz": 20.5, "highest_NQR_line_MHz": 10.2}}}, "ground_state": {"method": "r²SCAN+rVV10", "program": "dft", "energy_above_hull_meV_per_atom": 8, "magnetic_order": "none"}, "notes_on_the_results": {"notes": ["Among the atoms of Au, Vzz lies along 6 different directions.", "By Löwdin's projections in the DFT code, Au's d orbitals hold 9.65 electrons, and dxy + dx²−y² − (dxz + dyz)/2 − dz² is +0.25, with z along the axis of Vzz. These counts move charge from anions to cations, so they compare only between sites with like neighbours, and to about 0.03 electron. A positive imbalance makes Vzz more positive, but uneven p orbitals, which aren't counted, often outweigh it.", "The gradient at Au is less sure than the known error says. Those of linear gold(I) were 11 to 38% too small, and those of square-planar gold(III) up to 1.9 mm/s off, most of all where the measured one is near zero.", "Where the asymmetry is near 1, Vzz's sign and axis say little."]}, "run_times": {"this_property": ["r²SCAN+rVV10 single point with electric field gradients (15 atoms, 128 k-points): 65 s on 4 vCPUs (Intel Xeon).", "r²SCAN+rVV10 single point (15 atoms, 128 k-points): 42 s on 16 vCPUs (Intel Xeon).", "Together these used 16 vCPU-minutes."]}}